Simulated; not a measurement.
{"formula": "Y6FeI10", "space_group": "P-1", "property": "relaxed structure and formation energy", "method": {"name": "r²SCAN+rVV10", "program": "our DFT code"}, "notes": ["A learned potential took the relaxation's first steps, and DFT finished it. No distortion of lower symmetry was looked for, except any that an order of spins or orbitals brings, so the crystal may be unstable against one.", "The values with spin–orbit coupling rest on a further run, with no atom moved and the spins started along c. All the others leave it out. In our tests on six compounds, our DFT code and VASP differed by 0.01 eV per atom on average in the coupling's effect on the formation energy.", "The hull is built from a list of measured and predicted phases of these elements, in the same method. Most of those were relaxed by a learned potential and then loosely by DFT, which in a few left the potential's cell as it was.", "In our tests the cohesive energies of 22 transition metals missed by 0.4 eV per atom on average, and a compound carries its elements' errors in proportion.", "A label such as Y1 counts that element's sites, in the structure's order.", "Our list of phases has no other structure of this formula, so none was compared.", "Without a U, the gap in r²SCAN+rVV10 of a compound with moments on an open d shell can be several times too narrow.", "r²SCAN+rVV10 can choose the wrong magnetic order, or give one to a crystal that really has none.", "r²SCAN puts the magnetic metals Cr, Fe and Co too low in energy beside many of their compounds, so this crystal's energy above the hull may be too high."], "values": {"formation_energy_eV_per_atom": -1.335, "energy_above_hull_meV_per_atom": 4, "cohesive_energy_eV_per_atom": 4.01, "band_gap_eV": 0.26, "gap_is_direct": false, "least_direct_gap_eV": 0.33, "density_g_per_cm3": 5.03, "volume_Å3_per_atom": 36.1, "magnetic_order": "ferrimagnetic", "kind_of_order_is_decided_in_this_method": true, "net_moment_μB_per_formula_unit": 2.0, "formation_energy_with_spin_orbit_eV_per_atom": -1.319, "band_gap_with_spin_orbit_eV": 0.26, "dimensions_of_bonding": 3, "is_polar": false, "nearest_neighbours_Å": {"Y–Fe": 2.57, "Y–I": 3.0}, "neighbours": {"Y1": "1 Fe at 2.59 Å, 5 I at 3.04 to 3.33 Å and 3 Y (1 at 3.64, 1 at 3.66 and 1 at 3.70 Å)", "Y2 and Y3": "1 Fe at 2.57 to 2.74 Å, 5 I at 3.00 to 3.33 Å and 4 Y at 3.64 to 3.84 Å", "Fe": "6 Y (2 at 2.57, 2 at 2.59 and 2 at 2.74 Å) [octahedron]", "I1, I2 and I3": "3 Y at 3.08 to 3.33 Å", "I4": "2 Y at 3.00 and 3.04 Å (76° apart)", "I5": "4 Y (1 at 3.17, 2 at 3.18 and 1 at 3.20 Å)"}, "lowest_mixture_of_other_formulas": [{"formula": "Y7FeI12", "space_group": "R-3", "share_of_atoms": 0.847, "formation_energy_eV_per_atom": -1.363, "structure_is_from": "the Materials Project"}, {"formula": "Y12Fe2I17", "space_group": "P-1", "share_of_atoms": 0.146, "formation_energy_eV_per_atom": -1.262, "structure_is_by_analogy": true}, {"formula": "Fe", "share_of_atoms": 0.007}], "energy_above_that_mixture_meV_per_atom": 4}, "structure": {"cell": {"a": 7.591, "b": 9.477, "c": 9.498, "alpha": 107.48, "beta": 97.09, "gamma": 105.15}, "sites": [["Y", "2i", 0.0297, 0.7221, 0.9181], ["Y", "2i", 0.1105, 0.0388, 0.7651], ["Y", "2i", 0.3586, 0.1287, 0.1705], ["Fe", "1a", 0, 0, 0], ["I", "2i", 0.0882, 0.3721, 0.8148], ["I", "2i", 0.2061, 0.7318, 0.642], ["I", "2i", 0.2674, 0.0901, 0.4663], ["I", "2i", 0.3604, 0.4609, 0.2772], ["I", "2i", 0.4531, 0.8097, 0.0947]], "relaxed_in": "r²SCAN+rVV10", "before_relaxation": {"source": "a guess, made by putting other elements into another crystal's structure, and relaxing or resizing it with learned potentials", "space_group": "P-1", "cell": {"a": 7.732, "b": 9.676, "c": 9.735, "alpha": 107.29, "beta": 96.86, "gamma": 104.67}, "sites": [["Y", "2i", 0.0328, 0.7246, 0.9189], ["Y", "2i", 0.1125, 0.041, 0.7664], ["Y", "2i", 0.342, 0.1226, 0.1644], ["Fe", "1a", 0, 0, 0], ["I", "2i", 0.0888, 0.3721, 0.821], ["I", "2i", 0.2238, 0.743, 0.6554], ["I", "2i", 0.2586, 0.0844, 0.4608], ["I", "2i", 0.3475, 0.451, 0.2743], ["I", "2i", 0.455, 0.8131, 0.0927]]}}, "notes_on_the_results": {"notes": ["Through its 5 I, Y1 shares edges with 2 Y, and corners with 6 Y (Y–I–Y 72 to 170°). Through its 5 I, Y2 shares edges with 2 Y, and corners with 7 Y (Y–I–Y 72 to 172°). Through its 5 I, Y3 shares edges with 3 Y, and corners with 5 Y (Y–I–Y 74 to 172°). That count leaves out Fe.", "The formation energy is relative to hcp Y (ferromagnetic in r²SCAN+rVV10, unlike the real metal; the moments lower that metal by about 40 meV per Y atom), ferromagnetic bcc Fe and solid I₂.", "The band gap is indirect, from a point near k = (−0.42, 0.49, 0.2) to a point near k = (0.02, −0.48, 0.25). Both edges of the gap belong to the minority spin. The least direct gap within one spin lies at the zone-boundary point k = (0, 0.5, 0). Here k is in the reciprocal axes of the conventional cell.", "Spin–orbit coupling changes the gap by at most a third, and on average narrows the direct gaps by under a third of the least one, so the bands are taken not to be inverted by it."], "on_the_method": {"known_error": "On compounds with a large volume per atom in our tests, it missed measured formation enthalpies by 0.06 eV per atom and volumes by 1.7% on average. Its competing phases and elements may have used any of our builds. Put on one zero, their energies agreed within 0.13 meV per atom in nine of ten, but about one magnetic run in fifty ended in another state."}}, "run_times": {"relaxation_and_ground_state": ["The learned potential PET-OMat, first guess at the structure, which DFT may not use (17 atoms): 8 s on 4 vCPUs (Intel Xeon).", "Our DFT code, r²SCAN+rVV10 single point, 23 runs: from 15 s (17 atoms, 36 k-points, spin-polarised, light settings) to 80 s (17 atoms, 96 k-points, spin-polarised) on 16 vCPUs (Intel Xeon), summing to 15 min.", "Our DFT code, r²SCAN+rVV10 relaxation, 8 runs: from 30 s (17 atoms, 80 k-points, 2 steps) to 8.4 min (34 atoms, 18 k-points, spin-polarised, 14 steps) on 16 vCPUs (Intel Xeon), summing to 20 min.", "Our DFT code, r²SCAN+rVV10 single point with band energies, 4 runs (17 atoms, spin-polarised): from 42 s (36 k-points, bands at 18 k-points) to 2.5 min (80 k-points, bands at 153 k-points) on 16 vCPUs (Intel Xeon), summing to 7.1 min.", "Our DFT code, r²SCAN+rVV10+SOC single point with band energies, 2 runs (17 atoms, 36 k-points): 3.6 min (with a search for the band edges over many further k-points) and 4.4 min (bands at 18 k-points) on 16 vCPUs (Intel Xeon).", "Together these used 13 vCPU-hours."]}}